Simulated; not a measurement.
{"formula": "Cu2HgGeS4", "space_group": "I-42m", "property": "vacancy", "of": {"defect": "Hg vacancy", "charge": 0}, "method": {"name": "r²SCAN supercell, relaxed in a fixed cell", "program": "dft", "known_error": "In 25 pure metals the vacancy's energy was 0.3 eV from the measured one on average and up to 1.1 eV off, and five vacancies other than O's in compounds with a gap were 0.2 to 1.1 eV too low; no alloy or metallic compound was checked, and of magnetic compounds only two oxides, whose O vacancies were 0.3 and 0.9 eV too high."}, "notes": ["It is in a supercell of 64 atoms that repeats every 11.0 Å.", "In the compound the chemical potential of Hg is at most its element's, and wherever it is lower, the vacancy costs less by as much.", "This functional tends to spread holes that may really be localised, with a distortion and a deep level, and no starting structure was made to localise a single one.", "Only the neutral defect was calculated, though in a crystal with a gap a charged one may cost less.", "The values leave out spin–orbit coupling.", "The remaining notes are on the crystal's structure and ground state.", "r²SCAN puts Cu's and Ag's filled d levels too high, so such a compound's gap is typically 0.6 to 1.1 eV too narrow, and can close."], "caution": "Some of these results are doubtful; see the notes after them.", "structure": {"cell": {"a": 5.507, "c": 10.492}, "sites": [["Cu", "4d", 0, 0.5, 0.25], ["Hg", "2a", 0, 0, 0], ["Ge", "2b", 0, 0, 0.5], ["S", "8i", 0.2251, 0.2251, 0.365]], "relaxed_in": "r²SCAN", "starting_structure": "a measured one from the Crystallography Open Database"}, "values": {"formation_energy_with_its_atom_put_in_its_element_eV": 0.7, "the_same_with_no_atom_moved_eV": 1.14, "element_as": "solid Hg (space group R-3m)", "change_of_net_moment_muB": 0.0}, "ground_state": {"method": "r²SCAN", "program": "dft", "energy_above_hull_meV_per_atom": 0, "magnetic_order": "none"}, "notes_on_the_results": {"notes": ["Relaxing moves the nearest atoms: 4 S by 0.18 Å inwards.", "The crystal's gap in r²SCAN is 0.31 eV, and the vacancy leaves 2.0 holes in the valence band or near it. Electrons or holes crowd the band of so small a cell, and an estimate of that, 0.17 eV, has been taken off the energy. Even so, the vacancy's energy can lie 0.5 eV from a lone one's.", "A learned potential (PET-OMat) gave DFT its first guess, and found no other low minimum by pushing the atoms around this vacancy. Two further starting structures for DFT had a new bond between two of the vacancy's anions. Those gave no clearly lower form."]}, "run_times": {"this_property": ["The learned potential PET-OMat, relaxations of a supercell with a vacancy (63 atoms, 1 defect position): 35 s on 16 vCPUs (AMD EPYC).", "r²SCAN relaxation in a fixed cell, 4 runs (2×2×2 k-mesh): from 19 s (64 atoms, 5 steps) to 77 s (63 atoms, 9 steps) on 16 vCPUs, summing to 3.1 min.", "r²SCAN single point, 7 runs (63 atoms): from 30 s to 59 s (both of those: 2×2×2 k-mesh, spin-polarised) on 16 vCPUs, summing to 5.2 min.", "r²SCAN single point, 2 runs: 5 s (8 atoms, 4×4×4 k-mesh) and 49 s (63 atoms, 2×2×2 k-mesh) on 4 vCPUs (AMD EPYC).", "Together these used 2.4 vCPU-hours.", "Its runs, timed or not, include those on the perfect crystal, but not any shared ones behind its element's energy."]}}